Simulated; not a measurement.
{"formula": "CaAu6Zn4", "space_group": "P-6m2", "property": "Bader charges", "method": {"name": "r²SCAN, with Bader's analysis of the density", "program": "our DFT code", "known_error": "In our tests on over 100 crystals, our DFT code's and VASP's mean charges of an element differed by 0.01 e in the median, and by about 0.3 e at most, in perchlorates, where our DFT code's match a calculation with all the electrons."}, "notes": ["Sites are numbered by element in the order of the structure's list, and are given only where an element's atoms differ by 0.05 e or more.", "A Bader charge is not an oxidation state: in a salt it's usually smaller, and in an alloy it also counts how the atoms share the space.", "Our own script averages the atoms' charges, and gives any maximum of the density on a bond between two like atoms of a non-metal or metalloid to those atoms.", "Electrons between the atoms, as in an electride, count as an atom's unless the density has a maximum there.", "The values leave out spin–orbit coupling."], "values": {"mean_charges_e": {"Ca": 1.48, "Au": -0.57, "Zn": 0.49}, "charges_of_unlike_sites_e": {"Au1": -0.49, "Au2": -0.66, "Zn1": 0.6, "Zn2": 0.45}, "mean_basin_volumes_Å3": {"Ca": 14.2, "Au": 22.1, "Zn": 12.5}}, "structure": {"cell": {"a": 7.479, "c": 4.071}, "sites": [["Ca", "1a", 0, 0, 0], ["Au", "3j", 0.5335, 0.4665, 0], ["Au", "3k", 0.1932, 0.8068, 0.5], ["Zn", "1c", "1/3", "2/3", 0], ["Zn", "3k", 0.7997, 0.2003, 0.5]], "relaxed_in": "r²SCAN", "starting_structure": "a calculated one from the Alexandria database"}, "ground_state": {"method": "r²SCAN", "program": "our DFT code", "energy_above_hull_meV_per_atom": 42, "magnetic_order": "none"}, "run_times": {"this_property": ["Our DFT code, r²SCAN single point with Bader charges (11 atoms, 588 k-points): 47 s on 4 vCPUs (AMD EPYC)."]}}